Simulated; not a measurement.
{"material": "amorphous Pr₂Zr₂O₇ on 4H-SiC", "family": "amorphous insulators on GaN and silicon carbide", "design": {"channel": "4H-SiC", "host": "Zr", "guest": "Pr", "share": 0.5, "nitrogen": 0}, "what": "one periodic stack of amorphous Pr₂Zr₂O₇ and 4H-SiC(0001), with two interfaces", "formula": "Pr16Zr16C120H24O68Si120", "method": "Quenched from the melt with the learned potential PET-MAD, and partly relaxed in r²SCAN (our DFT code) with the channel's inner planes held. The barriers use this stack's line-up, HSE06 edges for the channel, and dielectric-dependent PBE0 edges for the vibrating glass. The channel is two mirrored halves, whose backs are capped with hydrogen and face each other across a gap.", "check_against_measurements": {"summary": "Barriers for holes were compared with 18 photoemission values from three groups, mostly of simple oxides on GaN. A change of insulator within one group's values was 0.63 eV off, against 1.03 eV for predicting no change, but among the metal oxides alone it was hardly better than predicting no change. Barriers for electrons failed the same check (1.6 eV off, no better than no change), and oxynitrides, the interface's own dipole and the other properties are unchecked.", "properties": {"barrier for holes": {"bar": "missed, with an error in a change of 0.63 eV, where 0.5 was allowed and predicting no change gives 1.03", "least_change_taken_as_resolved": "0.65 eV"}}, "failed": {"barrier for electrons": "an error in a change of 1.63 eV, against a bar of 0.50 and 1.60 for predicting no change"}}, "known_limit": "Against 12 measured cases on GaN and SiC, ten of this method's conduction edges were within about 0.8 eV, as often high as low. MgO's was about 3 eV too low, and that of an oxide of Al and Ti 1.5 eV too high. So a change in the barrier for electrons between insulators was no better than predicting none. Where our DFT code holds a lanthanide's 4f shell in the core, it uses pslibrary's PAW files with an added f projector. That projector was set by agreement with VASP, so a repeat in VASP isn't wholly independent.", "caveats": ["The learned potential treated Pr as La. DFT has Pr with its 4f shell in the core, so the edges leave out any 4f levels.", "By our own rule, a cell is partly crystallised if its cations' strongest Bragg peak is over half a perfect crystal's. Glassy ones have 0.15 to 0.4 of it, and some lie between.", "The hybrid's gaps of these glasses can miss those of real films by about 2 eV either way. Silica's is 9.9 eV against a measured 8.9 (Afanas'ev and Stesmans, 2000), and MgO's barriers on GaN are 2.3 eV for holes and 0.1 for electrons, against a measured 1.2 and 2.8 (Supardan and colleagues, 2019)."], "quench_ps": 13.8, "partly_crystallised": false, "strongest_bragg_peak_of_the_cations": 0.359, "barriers_ev": {"electrons": -0.083, "holes": 2.497}, "r2scan_gap_at_one_k_point_ev": 1.987, "largest_force_left_ev_angstrom": 0.549, "structure_from_learned_potential": {"lattice_angstrom": [[9.228, 5.328, 0.0], [-9.228, 5.328, 0.0], [0.0, 0.0, 45.542]], "sites_fractional": [["Si", 0.0032, 0.5042, 0.6016], ["Si", 0.1722, 0.8375, 0.5987], ["Si", 0.9998, 0.0007, 0.6033], ["Si", 0.1693, 0.3384, 0.6027], ["Si", 0.3377, 0.6728, 0.603], ["Si", 0.3297, 0.1637, 0.5992], ["Si", 0.4993, 0.496, 0.6034], ["Si", 0.6699, 0.8396, 0.6037], ["Si", 0.5047, 0.006, 0.5995], ["Si", 0.6689, 0.3356, 0.6014], ["Si", 0.8373, 0.6693, 0.6016], ["Si", 0.8369, 0.1707, 0.6024], ["C", 0.1705, 0.6687, 0.5876], ["C", 0.3368, 0.0025, 0.5857], ["C", 0.164, 0.1686, 0.5884], ["C", 0.3368, 0.5039, 0.5893], ["C", 0.5036, 0.8364, 0.5881], ["C", 0.5005, 0.3331, 0.5878], ["C", 0.6669, 0.6677, 0.59], ["C", 0.8356, 0.0029, 0.5888], ["C", 0.6722, 0.1719, 0.5876], ["C", 0.8348, 0.5023, 0.5879], ["C", 0.0022, 0.8364, 0.5878], ["C", 0.0027, 0.3365, 0.5884], ["Si", 0.1675, 0.6666, 0.5463], ["Si", 0.334, 0.0004, 0.5453], ["Si", 0.1652, 0.1669, 0.5467], ["Si", 0.3341, 0.5009, 0.5471], ["Si", 0.5007, 0.8333, 0.5467], ["Si", 0.5004, 0.3338, 0.5464], ["Si", 0.6662, 0.6668, 0.5474], ["Si", 0.8337, 0.0004, 0.547], ["Si", 0.668, 0.1678, 0.5463], ["Si", 0.8334, 0.5003, 0.5465], ["Si", 0.9998, 0.834, 0.5464], ["Si", 0.0004, 0.3336, 0.5468], ["C", 0.1667, 0.5, 0.5327], ["C", 0.3333, 0.8333, 0.5327], ["C", 0.1667, 1.0, 0.5327], ["C", 0.3333, 0.3333, 0.5327], ["C", 0.5, 0.6667, 0.5327], ["C", 0.5, 0.1667, 0.5327], ["C", 0.6667, 0.5, 0.5327], ["C", 0.8333, 0.8333, 0.5327], ["C", 0.6667, 1.0, 0.5327], ["C", 0.8333, 0.3333, 0.5327], ["C", 0.0, 0.6667, 0.5327], ["C", 0.0, 0.1667, 0.5327], ["Si", 0.1667, 0.5, 0.4912], ["Si", 0.3333, 0.8333, 0.4912], ["Si", 0.1667, 1.0, 0.4912], ["Si", 0.3333, 0.3333, 0.4912], ["Si", 0.5, 0.6667, 0.4912], ["Si", 0.5, 0.1667, 0.4912], ["Si", 0.6667, 0.5, 0.4912], ["Si", 0.8333, 0.8333, 0.4912], ["Si", 0.6667, 1.0, 0.4912], ["Si", 0.8333, 0.3333, 0.4912], ["Si", 0.0, 0.6667, 0.4912], ["Si", 0.0, 0.1667, 0.4912], ["C", 0.1667, 0.6667, 0.4773], ["C", 0.3333, 0.0, 0.4773], ["C", 0.1667, 0.1667, 0.4773], ["C", 0.3333, 0.5, 0.4773], ["C", 0.5, 0.8333, 0.4773], ["C", 0.5, 0.3333, 0.4773], ["C", 0.6667, 0.6667, 0.4773], ["C", 0.8333, 0.0, 0.4773], ["C", 0.6667, 0.1667, 0.4773], ["C", 0.8333, 0.5, 0.4773], ["C", 0.0, 0.8333, 0.4773], ["C", 0.0, 0.3333, 0.4773], ["Si", 0.1667, 0.6667, 0.4359], ["Si", 0.3333, 0.0, 0.4359], ["Si", 0.1667, 0.1667, 0.4359], ["Si", 0.3333, 0.5, 0.4359], ["Si", 0.5, 0.8333, 0.4359], ["Si", 0.5, 0.3333, 0.4359], ["Si", 0.6667, 0.6667, 0.4359], ["Si", 0.8333, 0.0, 0.4359], ["Si", 0.6667, 0.1667, 0.4359], ["Si", 0.8333, 0.5, 0.4359], ["Si", 0.0, 0.8333, 0.4359], ["Si", 0.0, 0.3333, 0.4359], ["C", 1.0, 0.5, 0.4222], ["C", 0.1667, 0.8333, 0.4222], ["C", 0.0, 0.0, 0.4222], ["C", 0.1667, 0.3333, 0.4222], ["C", 0.3333, 0.6667, 0.4222], ["C", 0.3333, 0.1667, 0.4222], ["C", 0.5, 0.5, 0.4222], ["C", 0.6667, 0.8333, 0.4222], ["C", 0.5, 1.0, 0.4222], ["C", 0.6667, 0.3333, 0.4222], ["C", 0.8333, 0.6667, 0.4222], ["C", 0.8333, 0.1667, 0.4222], ["Si", 1.0, 0.5, 0.3806], ["Si", 0.1667, 0.8333, 0.3806], ["Si", 0.0, 0.0, 0.3806], ["Si", 0.1667, 0.3333, 0.3806], ["Si", 0.3333, 0.6667, 0.3806], ["Si", 0.3333, 0.1667, 0.3806], ["Si", 0.5, 0.5, 0.3806], ["Si", 0.6667, 0.8333, 0.3806], ["Si", 0.5, 1.0, 0.3806], ["Si", 0.6667, 0.3333, 0.3806], ["Si", 0.8333, 0.6667, 0.3806], ["Si", 0.8333, 0.1667, 0.3806], ["C", 0.1667, 0.6667, 0.3667], ["C", 0.3333, 0.0, 0.3667], ["C", 0.1667, 0.1667, 0.3667], ["C", 0.3333, 0.5, 0.3667], ["C", 0.5, 0.8333, 0.3667], ["C", 0.5, 0.3333, 0.3667], ["C", 0.6667, 0.6667, 0.3667], ["C", 0.8333, 0.0, 0.3667], ["C", 0.6667, 0.1667, 0.3667], ["C", 0.8333, 0.5, 0.3667], ["C", 0.0, 0.8333, 0.3667], ["C", 0.0, 0.3333, 0.3667], ["H", 0.1667, 0.6667, 0.3432], ["H", 0.3333, 0.0, 0.3432], ["H", 0.1667, 0.1667, 0.3432], ["H", 0.3333, 0.5, 0.3432], ["H", 0.5, 0.8333, 0.3432], ["H", 0.5, 0.3333, 0.3432], ["H", 0.6667, 0.6667, 0.3432], ["H", 0.8333, 0.0, 0.3432], ["H", 0.6667, 0.1667, 0.3432], ["H", 0.8333, 0.5, 0.3432], ["H", 0.0, 0.8333, 0.3432], ["H", 0.0, 0.3333, 0.3432], ["Si", 0.0053, 0.4995, 0.9988], ["Si", 0.1698, 0.8315, 0.001], ["Si", 0.9979, 0.9951, 0.9995], ["Si", 0.1577, 0.3217, 0.9998], ["Si", 0.3352, 0.6689, 0.0001], ["Si", 0.3302, 0.1643, 0.001], ["Si", 0.4939, 0.4954, 0.0002], ["Si", 0.6657, 0.8267, 0.9976], ["Si", 0.4987, 0.0029, 0.9999], ["Si", 0.6666, 0.3314, 0.0006], ["Si", 0.8333, 0.6627, 0.9996], ["Si", 0.8308, 0.1645, 0.9986], ["C", 0.1679, 0.6646, 0.0142], ["C", 0.3335, 0.9999, 0.0146], ["C", 0.1628, 0.1609, 0.0142], ["C", 0.327, 0.4952, 0.0129], ["C", 0.5031, 0.8352, 0.0127], ["C", 0.4989, 0.3318, 0.0139], ["C", 0.6649, 0.6625, 0.0131], ["C", 0.8309, 0.9965, 0.0121], ["C", 0.6668, 0.1654, 0.0138], ["C", 0.8358, 0.4982, 0.013], ["C", 0.9991, 0.8301, 0.0134], ["C", 0.9967, 0.3296, 0.0134], ["Si", 0.1667, 0.6659, 0.0554], ["Si", 0.3336, 0.0001, 0.0557], ["Si", 0.1657, 0.1655, 0.0555], ["Si", 0.3318, 0.499, 0.0549], ["Si", 0.501, 0.834, 0.0548], ["Si", 0.5, 0.3333, 0.0554], ["Si", 0.6664, 0.6663, 0.0549], ["Si", 0.8325, 0.9993, 0.0545], ["Si", 0.667, 0.1663, 0.0553], ["Si", 0.8341, 0.4999, 0.0549], ["Si", 0.9996, 0.8329, 0.0551], ["Si", 0.9992, 0.3328, 0.055], ["C", 0.1667, 0.5, 0.069], ["C", 0.3333, 0.8333, 0.069], ["C", 0.1667, 1.0, 0.069], ["C", 0.3333, 0.3333, 0.069], ["C", 0.5, 0.6667, 0.069], ["C", 0.5, 0.1667, 0.069], ["C", 0.6667, 0.5, 0.069], ["C", 0.8333, 0.8333, 0.069], ["C", 0.6667, 1.0, 0.069], ["C", 0.8333, 0.3333, 0.069], ["C", 0.0, 0.6667, 0.069], ["C", 0.0, 0.1667, 0.069], ["Si", 0.1667, 0.5, 0.1106], ["Si", 0.3333, 0.8333, 0.1106], ["Si", 0.1667, 1.0, 0.1106], ["Si", 0.3333, 0.3333, 0.1106], ["Si", 0.5, 0.6667, 0.1106], ["Si", 0.5, 0.1667, 0.1106], ["Si", 0.6667, 0.5, 0.1106], ["Si", 0.8333, 0.8333, 0.1106], ["Si", 0.6667, 1.0, 0.1106], ["Si", 0.8333, 0.3333, 0.1106], ["Si", 0.0, 0.6667, 0.1106], ["Si", 0.0, 0.1667, 0.1106], ["C", 0.1667, 0.6667, 0.1244], ["C", 0.3333, 0.0, 0.1244], ["C", 0.1667, 0.1667, 0.1244], ["C", 0.3333, 0.5, 0.1244], ["C", 0.5, 0.8333, 0.1244], ["C", 0.5, 0.3333, 0.1244], ["C", 0.6667, 0.6667, 0.1244], ["C", 0.8333, 0.0, 0.1244], ["C", 0.6667, 0.1667, 0.1244], ["C", 0.8333, 0.5, 0.1244], ["C", 0.0, 0.8333, 0.1244], ["C", 0.0, 0.3333, 0.1244], ["Si", 0.1667, 0.6667, 0.1659], ["Si", 0.3333, 0.0, 0.1659], ["Si", 0.1667, 0.1667, 0.1659], ["Si", 0.3333, 0.5, 0.1659], ["Si", 0.5, 0.8333, 0.1659], ["Si", 0.5, 0.3333, 0.1659], ["Si", 0.6667, 0.6667, 0.1659], ["Si", 0.8333, 0.0, 0.1659], ["Si", 0.6667, 0.1667, 0.1659], ["Si", 0.8333, 0.5, 0.1659], ["Si", 0.0, 0.8333, 0.1659], ["Si", 0.0, 0.3333, 0.1659], ["C", 1.0, 0.5, 0.1796], ["C", 0.1667, 0.8333, 0.1796], ["C", 0.0, 0.0, 0.1796], ["C", 0.1667, 0.3333, 0.1796], ["C", 0.3333, 0.6667, 0.1796], ["C", 0.3333, 0.1667, 0.1796], ["C", 0.5, 0.5, 0.1796], ["C", 0.6667, 0.8333, 0.1796], ["C", 0.5, 1.0, 0.1796], ["C", 0.6667, 0.3333, 0.1796], ["C", 0.8333, 0.6667, 0.1796], ["C", 0.8333, 0.1667, 0.1796], ["Si", 1.0, 0.5, 0.2211], ["Si", 0.1667, 0.8333, 0.2211], ["Si", 0.0, 0.0, 0.2211], ["Si", 0.1667, 0.3333, 0.2211], ["Si", 0.3333, 0.6667, 0.2211], ["Si", 0.3333, 0.1667, 0.2211], ["Si", 0.5, 0.5, 0.2211], ["Si", 0.6667, 0.8333, 0.2211], ["Si", 0.5, 1.0, 0.2211], ["Si", 0.6667, 0.3333, 0.2211], ["Si", 0.8333, 0.6667, 0.2211], ["Si", 0.8333, 0.1667, 0.2211], ["C", 0.1667, 0.6667, 0.235], ["C", 0.3333, 0.0, 0.235], ["C", 0.1667, 0.1667, 0.235], ["C", 0.3333, 0.5, 0.235], ["C", 0.5, 0.8333, 0.235], ["C", 0.5, 0.3333, 0.235], ["C", 0.6667, 0.6667, 0.235], ["C", 0.8333, 0.0, 0.235], ["C", 0.6667, 0.1667, 0.235], ["C", 0.8333, 0.5, 0.235], ["C", 0.0, 0.8333, 0.235], ["C", 0.0, 0.3333, 0.235], ["H", 0.1667, 0.6667, 0.2585], ["H", 0.3333, 0.0, 0.2585], ["H", 0.1667, 0.1667, 0.2585], ["H", 0.3333, 0.5, 0.2585], ["H", 0.5, 0.8333, 0.2585], ["H", 0.5, 0.3333, 0.2585], ["H", 0.6667, 0.6667, 0.2585], ["H", 0.8333, 0.0, 0.2585], ["H", 0.6667, 0.1667, 0.2585], ["H", 0.8333, 0.5, 0.2585], ["H", 0.0, 0.8333, 0.2585], ["H", 0.0, 0.3333, 0.2585], ["O", 0.2984, 0.6653, 0.7546], ["O", 0.4972, 0.12, 0.8492], ["O", 0.3443, 0.6927, 0.6393], ["Zr", 0.6489, 0.0893, 0.8698], ["Zr", 0.9573, 0.1211, 0.9324], ["O", 0.0626, 0.7136, 0.7419], ["O", 0.6643, 0.3359, 0.6381], ["O", 0.4826, 0.4944, 0.9641], ["O", 0.0186, 0.4992, 0.9628], ["O", 0.8232, 0.7015, 0.9051], ["O", 0.1803, 0.8324, 0.9659], ["O", 0.7857, 0.0235, 0.9028], ["O", 0.5648, 0.8797, 0.8655], ["Pr", 0.5128, 0.864, 0.9288], ["O", 0.5045, 0.0148, 0.6351], ["O", 0.1363, 0.2943, 0.964], ["O", 0.6087, 0.3805, 0.6985], ["O", 0.7384, 0.8988, 0.7005], ["Zr", 0.0638, 0.0145, 0.7982], ["Zr", 0.4723, 0.2591, 0.6628], ["O", 0.412, 0.8004, 0.7012], ["Zr", 0.3649, 0.8683, 0.6628], ["O", 0.0525, 0.044, 0.9012], ["O", 0.8402, 0.1734, 0.6386], ["O", 0.9488, 0.8001, 0.7829], ["Pr", 0.0581, 0.852, 0.9309], ["O", 0.5388, 0.6501, 0.9057], ["O", 0.1105, 0.4905, 0.6965], ["Pr", 0.8441, 0.3797, 0.9279], ["O", 0.3248, 0.0275, 0.9099], ["O", 0.0181, 0.0235, 0.753], ["Pr", 0.2575, 0.0513, 0.8648], ["Pr", 0.3681, 0.6413, 0.8597], ["Pr", 0.5075, 0.1692, 0.7938], ["O", 0.5466, 0.0369, 0.7549], ["O", 0.3653, 0.1793, 0.7396], ["O", 0.2949, 0.6869, 0.9019], ["O", 0.2471, 0.3525, 0.7388], ["O", 0.9939, 0.9707, 0.8401], ["O", 0.6857, 0.3682, 0.8202], ["O", 0.1186, 0.2208, 0.8051], ["Zr", 0.477, 0.412, 0.7334], ["O", 0.6613, 0.8073, 0.9611], ["O", 0.1861, 0.8499, 0.6346], ["Pr", 0.5577, 0.7969, 0.7379], ["O", 0.0006, 0.5081, 0.637], ["O", 0.7165, 0.6821, 0.7425], ["Pr", 0.1736, 0.7517, 0.7907], ["O", 0.2463, 0.0068, 0.8059], ["Pr", 0.5884, 0.4168, 0.8659], ["Zr", 0.8988, 0.4133, 0.838], ["O", 0.1784, 0.3537, 0.6388], ["O", 0.8506, 0.676, 0.638], ["O", 0.4797, 0.4849, 0.7749], ["Zr", 0.2004, 0.6755, 0.7178], ["O", 0.0585, 0.9539, 0.701], ["O", 0.3226, 0.6841, 0.8136], ["O", 0.1029, 0.4437, 0.8443], ["O", 0.3476, 0.6821, 0.9643], ["Zr", 0.8417, 0.0829, 0.6769], ["O", 0.9937, 0.9912, 0.9628], ["O", 0.9939, 0.9857, 0.6398], ["O", 0.4535, 0.5606, 0.7051], ["O", 0.0323, 0.31, 0.9093], ["O", 0.4967, 0.0201, 0.9637], ["O", 0.8227, 0.191, 0.8428], ["Zr", 0.5797, 0.1783, 0.7228], ["O", 0.3248, 0.2822, 0.6891], ["O", 0.6271, 0.1548, 0.9098], ["O", 0.1727, 0.7897, 0.6854], ["Pr", 0.6546, 0.6709, 0.6717], ["O", 0.7544, 0.1921, 0.6987], ["Zr", 0.0277, 0.8367, 0.6637], ["Pr", 0.7785, 0.8327, 0.8721], ["O", 0.6781, 0.8509, 0.6396], ["O", 0.6625, 0.3225, 0.9646], ["Pr", 0.06, 0.2205, 0.86], ["Pr", 0.7349, 0.5779, 0.7929], ["Zr", 0.6516, 0.6047, 0.9354], ["O", 0.832, 0.165, 0.962], ["O", 0.4945, 0.4741, 0.6399], ["Pr", 0.2558, 0.4557, 0.7866], ["O", 0.3179, 0.1492, 0.6346], ["O", 0.8244, 0.4334, 0.8757], ["O", 0.8321, 0.6598, 0.9631], ["O", 0.6293, 0.3412, 0.7551], ["Pr", 0.2599, 0.4917, 0.9337], ["Zr", 0.9307, 0.8023, 0.7347], ["Zr", 0.477, 0.1801, 0.937], ["O", 0.3213, 0.2876, 0.8615], ["Pr", 0.8614, 0.4459, 0.675], ["O", 0.3308, 0.1675, 0.9652], ["Zr", 0.17, 0.148, 0.7228], ["Zr", 0.2313, 0.4049, 0.6797], ["O", 0.4466, 0.0849, 0.6869], ["O", 0.8773, 0.6838, 0.6932], ["O", 0.5795, 0.3945, 0.9172], ["O", 0.0462, 0.2064, 0.6924], ["O", 0.9644, 0.5669, 0.807], ["O", 0.6539, 0.6268, 0.8395]]}, "structure_after_r2scan": {"lattice_angstrom": [[9.228, 5.328, 0.0], [-9.228, 5.328, 0.0], [0.0, 0.0, 45.542]], "sites_fractional": [["Si", 0.0004, 0.4954, 0.603], ["Si", 0.1672, 0.834, 0.601], ["Si", 0.9983, 0.0004, 0.6012], ["Si", 0.1643, 0.3301, 0.5994], ["Si", 0.3309, 0.6638, 0.6039], ["Si", 0.3295, 0.1621, 0.6003], ["Si", 0.5, 0.4997, 0.602], ["Si", 0.6677, 0.8352, 0.6027], ["Si", 0.5023, 0.9996, 0.6007], ["Si", 0.6617, 0.3329, 0.6032], ["Si", 0.836, 0.6682, 0.603], ["Si", 0.8322, 0.1661, 0.6019], ["C", 0.1657, 0.665, 0.5892], ["C", 0.334, 0.9982, 0.5873], ["C", 0.165, 0.1643, 0.587], ["C", 0.3338, 0.5005, 0.5884], ["C", 0.4981, 0.8299, 0.5886], ["C", 0.4975, 0.3321, 0.588], ["C", 0.6681, 0.6667, 0.589], ["C", 0.8325, 0.0005, 0.5879], ["C", 0.6668, 0.1688, 0.5884], ["C", 0.833, 0.4989, 0.5899], ["C", 0.0001, 0.8332, 0.588], ["C", 0.9981, 0.3315, 0.5873], ["Si", 0.1667, 0.6662, 0.5471], ["Si", 0.3334, 0.9995, 0.5462], ["Si", 0.166, 0.166, 0.546], ["Si", 0.334, 0.501, 0.5466], ["Si", 0.4991, 0.832, 0.547], ["Si", 0.4998, 0.3332, 0.5466], ["Si", 0.6671, 0.6667, 0.5471], ["Si", 0.8331, 0.0001, 0.5466], ["Si", 0.6669, 0.1676, 0.5467], ["Si", 0.8332, 0.4996, 0.5473], ["Si", 0.9997, 0.8329, 0.5465], ["Si", 0.999, 0.3328, 0.5463], ["C", 0.1667, 0.5, 0.5327], ["C", 0.3333, 0.8333, 0.5327], ["C", 0.1667, 1.0, 0.5327], ["C", 0.3333, 0.3333, 0.5327], ["C", 0.5, 0.6667, 0.5327], ["C", 0.5, 0.1667, 0.5327], ["C", 0.6667, 0.5, 0.5327], ["C", 0.8333, 0.8333, 0.5327], ["C", 0.6667, 1.0, 0.5327], ["C", 0.8333, 0.3333, 0.5327], ["C", 0.0, 0.6667, 0.5327], ["C", 0.0, 0.1667, 0.5327], ["Si", 0.1667, 0.5, 0.4912], ["Si", 0.3333, 0.8333, 0.4912], ["Si", 0.1667, 1.0, 0.4912], ["Si", 0.3333, 0.3333, 0.4912], ["Si", 0.5, 0.6667, 0.4912], ["Si", 0.5, 0.1667, 0.4912], ["Si", 0.6667, 0.5, 0.4912], ["Si", 0.8333, 0.8333, 0.4912], ["Si", 0.6667, 1.0, 0.4912], ["Si", 0.8333, 0.3333, 0.4912], ["Si", 0.0, 0.6667, 0.4912], ["Si", 0.0, 0.1667, 0.4912], ["C", 0.1667, 0.6667, 0.4773], ["C", 0.3333, 0.0, 0.4773], ["C", 0.1667, 0.1667, 0.4773], ["C", 0.3333, 0.5, 0.4773], ["C", 0.5, 0.8333, 0.4773], ["C", 0.5, 0.3333, 0.4773], ["C", 0.6667, 0.6667, 0.4773], ["C", 0.8333, 0.0, 0.4773], ["C", 0.6667, 0.1667, 0.4773], ["C", 0.8333, 0.5, 0.4773], ["C", 0.0, 0.8333, 0.4773], ["C", 0.0, 0.3333, 0.4773], ["Si", 0.1667, 0.6667, 0.4359], ["Si", 0.3333, 0.0, 0.4359], ["Si", 0.1667, 0.1667, 0.4359], ["Si", 0.3333, 0.5, 0.4359], ["Si", 0.5, 0.8333, 0.4359], ["Si", 0.5, 0.3333, 0.4359], ["Si", 0.6667, 0.6667, 0.4359], ["Si", 0.8333, 0.0, 0.4359], ["Si", 0.6667, 0.1667, 0.4359], ["Si", 0.8333, 0.5, 0.4359], ["Si", 0.0, 0.8333, 0.4359], ["Si", 0.0, 0.3333, 0.4359], ["C", 1.0, 0.5, 0.4222], ["C", 0.1667, 0.8333, 0.4222], ["C", 0.0, 0.0, 0.4222], ["C", 0.1667, 0.3333, 0.4222], ["C", 0.3333, 0.6667, 0.4222], ["C", 0.3333, 0.1667, 0.4222], ["C", 0.5, 0.5, 0.4222], ["C", 0.6667, 0.8333, 0.4222], ["C", 0.5, 1.0, 0.4222], ["C", 0.6667, 0.3333, 0.4222], ["C", 0.8333, 0.6667, 0.4222], ["C", 0.8333, 0.1667, 0.4222], ["Si", 1.0, 0.5, 0.3806], ["Si", 0.1667, 0.8333, 0.3806], ["Si", 0.0, 0.0, 0.3806], ["Si", 0.1667, 0.3333, 0.3806], ["Si", 0.3333, 0.6667, 0.3806], ["Si", 0.3333, 0.1667, 0.3806], ["Si", 0.5, 0.5, 0.3806], ["Si", 0.6667, 0.8333, 0.3806], ["Si", 0.5, 1.0, 0.3806], ["Si", 0.6667, 0.3333, 0.3806], ["Si", 0.8333, 0.6667, 0.3806], ["Si", 0.8333, 0.1667, 0.3806], ["C", 0.1667, 0.6667, 0.3667], ["C", 0.3333, 0.0, 0.3667], ["C", 0.1667, 0.1667, 0.3667], ["C", 0.3333, 0.5, 0.3667], ["C", 0.5, 0.8333, 0.3667], ["C", 0.5, 0.3333, 0.3667], ["C", 0.6667, 0.6667, 0.3667], ["C", 0.8333, 0.0, 0.3667], ["C", 0.6667, 0.1667, 0.3667], ["C", 0.8333, 0.5, 0.3667], ["C", 0.0, 0.8333, 0.3667], ["C", 0.0, 0.3333, 0.3667], ["H", 0.1667, 0.6667, 0.3432], ["H", 0.3333, 0.0, 0.3432], ["H", 0.1667, 0.1667, 0.3432], ["H", 0.3333, 0.5, 0.3432], ["H", 0.5, 0.8333, 0.3432], ["H", 0.5, 0.3333, 0.3432], ["H", 0.6667, 0.6667, 0.3432], ["H", 0.8333, 0.0, 0.3432], ["H", 0.6667, 0.1667, 0.3432], ["H", 0.8333, 0.5, 0.3432], ["H", 0.0, 0.8333, 0.3432], ["H", 0.0, 0.3333, 0.3432], ["Si", 0.0044, 0.5024, 0.9992], ["Si", 0.1712, 0.8336, 0.001], ["Si", 0.0002, 0.9995, 0.9999], ["Si", 0.1629, 0.3278, 0.9999], ["Si", 0.3352, 0.6709, 0.9996], ["Si", 0.3319, 0.1666, 0.0015], ["Si", 0.4973, 0.4983, 0.0002], ["Si", 0.6667, 0.83, 0.9973], ["Si", 0.4986, 0.0048, 0.0003], ["Si", 0.6681, 0.3335, 0.0009], ["Si", 0.836, 0.6665, 0.9999], ["Si", 0.8337, 0.167, 0.9984], ["C", 0.1686, 0.6664, 0.0143], ["C", 0.334, 0.0018, 0.015], ["C", 0.165, 0.1651, 0.0143], ["C", 0.3305, 0.4989, 0.0128], ["C", 0.5033, 0.8369, 0.0125], ["C", 0.5005, 0.3341, 0.0141], ["C", 0.6669, 0.6658, 0.0129], ["C", 0.832, 0.9988, 0.012], ["C", 0.6688, 0.167, 0.0136], ["C", 0.8358, 0.5007, 0.0134], ["C", 0.0011, 0.8337, 0.0134], ["C", 0.9991, 0.3323, 0.0131], ["Si", 0.167, 0.6662, 0.0553], ["Si", 0.3335, 0.0003, 0.0557], ["Si", 0.166, 0.1661, 0.0555], ["Si", 0.3322, 0.4996, 0.0549], ["Si", 0.5011, 0.8343, 0.0546], ["Si", 0.5003, 0.3337, 0.0554], ["Si", 0.6667, 0.6667, 0.0548], ["Si", 0.8325, 0.9996, 0.0545], ["Si", 0.6674, 0.1665, 0.0552], ["Si", 0.834, 0.5002, 0.0551], ["Si", 0.0, 0.8334, 0.0551], ["Si", 0.9996, 0.333, 0.0548], ["C", 0.1667, 0.5, 0.069], ["C", 0.3333, 0.8333, 0.069], ["C", 0.1667, 1.0, 0.069], ["C", 0.3333, 0.3333, 0.069], ["C", 0.5, 0.6667, 0.069], ["C", 0.5, 0.1667, 0.069], ["C", 0.6667, 0.5, 0.069], ["C", 0.8333, 0.8333, 0.069], ["C", 0.6667, 1.0, 0.069], ["C", 0.8333, 0.3333, 0.069], ["C", 0.0, 0.6667, 0.069], ["C", 0.0, 0.1667, 0.069], ["Si", 0.1667, 0.5, 0.1106], ["Si", 0.3333, 0.8333, 0.1106], ["Si", 0.1667, 1.0, 0.1106], ["Si", 0.3333, 0.3333, 0.1106], ["Si", 0.5, 0.6667, 0.1106], ["Si", 0.5, 0.1667, 0.1106], ["Si", 0.6667, 0.5, 0.1106], ["Si", 0.8333, 0.8333, 0.1106], ["Si", 0.6667, 1.0, 0.1106], ["Si", 0.8333, 0.3333, 0.1106], ["Si", 0.0, 0.6667, 0.1106], ["Si", 0.0, 0.1667, 0.1106], ["C", 0.1667, 0.6667, 0.1244], ["C", 0.3333, 0.0, 0.1244], ["C", 0.1667, 0.1667, 0.1244], ["C", 0.3333, 0.5, 0.1244], ["C", 0.5, 0.8333, 0.1244], ["C", 0.5, 0.3333, 0.1244], ["C", 0.6667, 0.6667, 0.1244], ["C", 0.8333, 0.0, 0.1244], ["C", 0.6667, 0.1667, 0.1244], ["C", 0.8333, 0.5, 0.1244], ["C", 0.0, 0.8333, 0.1244], ["C", 0.0, 0.3333, 0.1244], ["Si", 0.1667, 0.6667, 0.1659], ["Si", 0.3333, 0.0, 0.1659], ["Si", 0.1667, 0.1667, 0.1659], ["Si", 0.3333, 0.5, 0.1659], ["Si", 0.5, 0.8333, 0.1659], ["Si", 0.5, 0.3333, 0.1659], ["Si", 0.6667, 0.6667, 0.1659], ["Si", 0.8333, 0.0, 0.1659], ["Si", 0.6667, 0.1667, 0.1659], ["Si", 0.8333, 0.5, 0.1659], ["Si", 0.0, 0.8333, 0.1659], ["Si", 0.0, 0.3333, 0.1659], ["C", 1.0, 0.5, 0.1796], ["C", 0.1667, 0.8333, 0.1796], ["C", 0.0, 0.0, 0.1796], ["C", 0.1667, 0.3333, 0.1796], ["C", 0.3333, 0.6667, 0.1796], ["C", 0.3333, 0.1667, 0.1796], ["C", 0.5, 0.5, 0.1796], ["C", 0.6667, 0.8333, 0.1796], ["C", 0.5, 1.0, 0.1796], ["C", 0.6667, 0.3333, 0.1796], ["C", 0.8333, 0.6667, 0.1796], ["C", 0.8333, 0.1667, 0.1796], ["Si", 1.0, 0.5, 0.2211], ["Si", 0.1667, 0.8333, 0.2211], ["Si", 0.0, 0.0, 0.2211], ["Si", 0.1667, 0.3333, 0.2211], ["Si", 0.3333, 0.6667, 0.2211], ["Si", 0.3333, 0.1667, 0.2211], ["Si", 0.5, 0.5, 0.2211], ["Si", 0.6667, 0.8333, 0.2211], ["Si", 0.5, 1.0, 0.2211], ["Si", 0.6667, 0.3333, 0.2211], ["Si", 0.8333, 0.6667, 0.2211], ["Si", 0.8333, 0.1667, 0.2211], ["C", 0.1667, 0.6667, 0.235], ["C", 0.3333, 0.0, 0.235], ["C", 0.1667, 0.1667, 0.235], ["C", 0.3333, 0.5, 0.235], ["C", 0.5, 0.8333, 0.235], ["C", 0.5, 0.3333, 0.235], ["C", 0.6667, 0.6667, 0.235], ["C", 0.8333, 0.0, 0.235], ["C", 0.6667, 0.1667, 0.235], ["C", 0.8333, 0.5, 0.235], ["C", 0.0, 0.8333, 0.235], ["C", 0.0, 0.3333, 0.235], ["H", 0.1667, 0.6667, 0.2585], ["H", 0.3333, 0.0, 0.2585], ["H", 0.1667, 0.1667, 0.2585], ["H", 0.3333, 0.5, 0.2585], ["H", 0.5, 0.8333, 0.2585], ["H", 0.5, 0.3333, 0.2585], ["H", 0.6667, 0.6667, 0.2585], ["H", 0.8333, 0.0, 0.2585], ["H", 0.6667, 0.1667, 0.2585], ["H", 0.8333, 0.5, 0.2585], ["H", 0.0, 0.8333, 0.2585], ["H", 0.0, 0.3333, 0.2585], ["O", 0.2736, 0.7006, 0.7565], ["O", 0.5064, 0.1659, 0.8539], ["O", 0.3161, 0.6524, 0.6411], ["Zr", 0.6704, 0.1342, 0.8709], ["Zr", 0.9924, 0.1562, 0.9334], ["O", 0.0468, 0.7528, 0.7454], ["O", 0.6464, 0.3412, 0.6395], ["O", 0.4916, 0.5007, 0.9639], ["O", 0.0099, 0.5046, 0.9635], ["O", 0.8344, 0.7216, 0.9045], ["O", 0.1836, 0.8351, 0.9661], ["O", 0.844, 0.1073, 0.8927], ["O", 0.5874, 0.9168, 0.8708], ["Pr", 0.5085, 0.8721, 0.9288], ["O", 0.5051, 0.9983, 0.6365], ["O", 0.1505, 0.3074, 0.9635], ["O", 0.5961, 0.4223, 0.6979], ["O", 0.7044, 0.9368, 0.6998], ["Zr", 0.0891, 0.0706, 0.7987], ["Zr", 0.4463, 0.3091, 0.6642], ["O", 0.383, 0.8142, 0.6999], ["Zr", 0.3556, 0.9206, 0.6665], ["O", 0.0609, 0.0574, 0.9033], ["O", 0.8296, 0.1694, 0.6378], ["O", 0.9614, 0.8576, 0.7875], ["Pr", 0.0637, 0.8674, 0.9318], ["O", 0.5433, 0.6516, 0.9062], ["O", 0.0737, 0.5407, 0.6954], ["Pr", 0.8448, 0.3735, 0.9294], ["O", 0.3197, 0.034, 0.9107], ["O", 0.0474, 0.0802, 0.7537], ["Pr", 0.2606, 0.0886, 0.8663], ["Pr", 0.4074, 0.6857, 0.8579], ["Pr", 0.5335, 0.1971, 0.7986], ["O", 0.5386, 0.0759, 0.7541], ["O", 0.3495, 0.2245, 0.7268], ["O", 0.3124, 0.6972, 0.901], ["O", 0.2399, 0.3882, 0.7448], ["O", 0.013, 0.0203, 0.8419], ["O", 0.6812, 0.4185, 0.8215], ["O", 0.1355, 0.2698, 0.8084], ["Zr", 0.4559, 0.4507, 0.739], ["O", 0.663, 0.8139, 0.9606], ["O", 0.1719, 0.8447, 0.6377], ["Pr", 0.5454, 0.8359, 0.7399], ["O", 0.0062, 0.4836, 0.6391], ["O", 0.7384, 0.7817, 0.7518], ["Pr", 0.1656, 0.7934, 0.7927], ["O", 0.2693, 0.0551, 0.8073], ["Pr", 0.5852, 0.4457, 0.8676], ["Zr", 0.8904, 0.4391, 0.8365], ["O", 0.1601, 0.329, 0.6349], ["O", 0.8504, 0.6783, 0.6399], ["O", 0.4801, 0.549, 0.7793], ["Zr", 0.1789, 0.7142, 0.7193], ["O", 0.0237, 0.0043, 0.6994], ["O", 0.3263, 0.7366, 0.8161], ["O", 0.0939, 0.4732, 0.8403], ["O", 0.348, 0.6836, 0.9638], ["Zr", 0.8122, 0.1259, 0.6799], ["O", 0.0003, 0.0041, 0.9631], ["O", 0.0, 0.997, 0.637], ["O", 0.493, 0.6249, 0.7162], ["O", 0.067, 0.347, 0.9109], ["O", 0.4942, 0.0234, 0.9643], ["O", 0.7995, 0.2173, 0.833], ["Zr", 0.5543, 0.2195, 0.7231], ["O", 0.302, 0.3681, 0.6845], ["O", 0.6248, 0.144, 0.9137], ["O", 0.172, 0.8655, 0.6922], ["Pr", 0.6372, 0.6921, 0.6746], ["O", 0.7392, 0.2472, 0.6997], ["Zr", 0.0153, 0.8672, 0.6659], ["Pr", 0.8049, 0.8759, 0.8734], ["O", 0.6732, 0.8426, 0.6379], ["O", 0.6652, 0.3265, 0.965], ["Pr", 0.0612, 0.2601, 0.8603], ["Pr", 0.7333, 0.6378, 0.7965], ["Zr", 0.6639, 0.6169, 0.9358], ["O", 0.8417, 0.1698, 0.9612], ["O", 0.5014, 0.495, 0.6385], ["Pr", 0.2501, 0.5055, 0.7894], ["O", 0.3226, 0.1531, 0.6362], ["O", 0.8041, 0.3964, 0.877], ["O", 0.8391, 0.6696, 0.9634], ["O", 0.5877, 0.3663, 0.7588], ["Pr", 0.2945, 0.5054, 0.9313], ["Zr", 0.9362, 0.8627, 0.7375], ["Zr", 0.4786, 0.1845, 0.9375], ["O", 0.3237, 0.3276, 0.8677], ["Pr", 0.8367, 0.4839, 0.6742], ["O", 0.3332, 0.1714, 0.9657], ["Zr", 0.1536, 0.2108, 0.7173], ["Zr", 0.1756, 0.4571, 0.666], ["O", 0.4428, 0.1222, 0.6853], ["O", 0.8626, 0.7234, 0.696], ["O", 0.5911, 0.4045, 0.9178], ["O", 0.0191, 0.2628, 0.6919], ["O", 0.9555, 0.619, 0.8125], ["O", 0.6455, 0.6718, 0.8427]]}, "definitions": "The barrier for holes is the channel's valence edge less the insulator's, and that for electrons is the insulator's conduction edge less the channel's. By our own rule, the glass's valence edge passes over one filled level for every 20 anions, which in oxides usually puts it 0.2 to 0.7 eV under the highest, and with nitrogen can put it further. Its conduction edge passes over up to as many empty levels that are spread over fewer than ten atoms.", "run_times": ["r²SCAN and HSE06 on the channel's crystal in our DFT code (8 atoms): 8 s on 16 vCPUs (Intel Xeon).", "melt, quench and vibrations of the glass with PET-MAD, 6 runs (99 atoms): 1,091 to 2,233 s each on 4 vCPUs (AMD EPYC, Intel Xeon).", "r²SCAN relaxation of the glass in our DFT code, 6 runs (99 atoms): 152 to 2,165 s each on 16 vCPUs (AMD EPYC, Intel Xeon).", "levels of the glass in our DFT code, once with HSE06 and twice with dielectric-dependent PBE0, 6 runs (99 atoms): 219 to 411 s each on 16 vCPUs (AMD EPYC, Intel Xeon).", "melt and quench of the insulator on the channel with PET-MAD, 10 runs (268 atoms): 625 to 1,461 s each on 16 vCPUs (AMD EPYC, Intel Xeon).", "r²SCAN relaxation of the stack in our DFT code, 10 runs (364 atoms): 320 to 1,356 s each on 16 vCPUs (AMD EPYC, Intel Xeon)."]}